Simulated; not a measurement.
{"formula": "Mg2GeO4", "space_group": "Fd-3m", "property": "self-trapping of a carrier as a small polaron", "of": {"carrier": "electron"}, "method": {"name": "r²SCAN supercell at one k-point, searched from several distortions in PBEsol, with the carrier's self-interaction avoided by taking its energy from an orbital of the distorted, neutral cell and its forces from a run with a twentieth of it, and corrected for the cell's size", "program": "VASP 6.6.1, with our DFT code for the permittivities, and pydefect 0.10.1 for the correction", "known_error": "In 34 cases in oxides and halides, of which only three were free holes, it agreed with measurement on whether a carrier traps itself."}, "notes": ["The supercell has 84 atoms, and its images lie 10.1 Å apart. In that cell, at one mean-value k-point, away from Γ, VASP relaxed two starting distortions with PBEsol, and then with r²SCAN the lowest that stayed localised. In r²SCAN, at that k-point, the undistorted cell's lowest empty orbital is 58% on O, 33% on Ge and 10% on Mg, counting only what lies within spheres about the atoms, which would miss much of it if it is s-like. The electron's level is the energy of the lowest empty orbital of the distorted, neutral cell.", "A starting distortion around a single atom was calculated for Ge, and for no other element.", "The remaining notes are on the crystal's structure and ground state.", "The measured crystal that matches it was made under high pressure, and may be only metastable at normal pressure.", "The gap in r²SCAN is typically 20 to 30% too narrow, by our tests."], "caution": "The crystal's structure or ground state is in some doubt; see the notes after the results.", "structure": {"origin_choice": 2, "cell": {"a": 8.248}, "sites": [["Mg", "16c", 0, 0, 0], ["Ge", "8b", 0.375, 0.375, 0.375], ["O", "32e", 0.2502, 0.2502, 0.2502]], "relaxed_in": "r²SCAN", "starting_structure": "a measured one from the Crystallography Open Database"}, "values": {"trapping_energy_eV": 0.0}, "ground_state": {"method": "r²SCAN", "program": "our DFT code", "energy_above_hull_meV_per_atom": 0, "magnetic_order": "none"}, "notes_on_the_results": {"notes": ["A localised electron is only metastable, and costs 0.33 eV more than a free one at the conduction-band bottom. So the trapping energy is given as 0. Its level lies 1.17 eV below that edge, and the distortion costs 1.50 eV.", "33% of its orbital is on one Ge, with 53% in all on four O nearby. The Ge's 4 bonds to O, of 1.80 Å, lengthen by 0.13 Å.", "These energies already include pydefect's correction for the cell's small size, mostly for the ions' polarisation beyond it. It lowers the electron's energy by 0.38 eV and deepens its level by 0.78 eV, but those parts depend on the supercell, and only the totals belong to the crystal. The correction uses a high-frequency permittivity of 3.2, and a static permittivity of 8.0.", "The remaining notes are on the crystal's structure and ground state.", "Learned potentials relaxed some other structures of this formula and put them higher, and DFT didn't calculate them, so one may still be lower."]}, "run_times": {"this_property": ["Our DFT code, r²SCAN single point (14 atoms, 4×4×4 k-mesh): 2 s on 4 vCPUs (AMD EPYC).", "Our DFT code, r²SCAN DFPT Γ-point phonons, permittivity and Born charges with their ground state (14 atoms, 4×4×4 k-mesh, 4×4×4 k-mesh for the field's response in a reduced basis): 1.7 min on 16 vCPUs (Intel Xeon).", "pydefect, finite-size charge corrections, 3 runs: 2 to 3 s each on 4 vCPUs (Intel Xeon), summing to 8 s."]}}